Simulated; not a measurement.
{"formula": "KYSnBr6", "space_group": "P-31c", "property": "Bader charges", "method": {"name": "r²SCAN+rVV10, with Bader's analysis of the density", "program": "our DFT code", "known_error": "In our tests on over 100 crystals, our DFT code's and VASP's mean charges of an element differed by 0.01 e in the median, and by about 0.3 e at most, in perchlorates, where our DFT code's match a calculation with all the electrons."}, "notes": ["A Bader charge is not an oxidation state: in a salt it's usually smaller, and in an alloy it also counts how the atoms share the space.", "Our own script averages the atoms' charges, and gives any maximum of the density on a bond between two like atoms of a non-metal or metalloid to those atoms.", "The values leave out spin–orbit coupling.", "The remaining notes are on the crystal's structure and ground state.", "The gap of a halide in r²SCAN+rVV10 is typically 25 to 35% too narrow, by our tests.", "With spin–orbit coupling a gap in r²SCAN+rVV10 is usually too narrow, so it needn't be nearer the real one than the gap without."], "structure": {"cell": {"a": 7.472, "c": 13.445}, "sites": [["K", "2b", 0, 0, 0], ["Y", "2c", "1/3", "2/3", 0.25], ["Sn", "2d", "2/3", "1/3", 0.25], ["Br", "12i", 0.0174, 0.3733, 0.1296]], "relaxed_in": "r²SCAN+rVV10", "starting_structure": "a calculated one from the Alexandria database"}, "values": {"mean_charges_e": {"K": 0.86, "Y": 2.09, "Sn": 1.22, "Br": -0.7}, "mean_basin_volumes_Å3": {"K": 22.2, "Y": 14.8, "Sn": 23.4, "Br": 42.8}}, "ground_state": {"method": "r²SCAN+rVV10", "program": "our DFT code", "energy_above_hull_meV_per_atom": 26, "magnetic_order": "none"}, "notes_on_the_results": {"notes": ["The basins leave out 2% of the cell, where the density is under 0.001 electrons per bohr³."]}, "run_times": {"this_property": ["Our DFT code, r²SCAN+rVV10 single point with Bader charges (18 atoms, 75 k-points): 14 s on 16 vCPUs (Intel Xeon)."]}}